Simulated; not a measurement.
{"formula": "Tl2(IO3)3", "space_group": "P-1", "property": "point defect", "of": {"defect": "interstitial H"}, "method": {"name": "HSE06 supercell at one k-point, with the atoms held where r²SCAN left them after a search in PBEsol, and corrected for its size", "program": "VASP 6.6.1, with our DFT code for the band gap and the permittivities, and pydefect 0.10.1 for the correction"}, "notes": ["Charges from +1 to −1 were calculated, in a supercell of 84 atoms whose images lie 11.5 Å apart. There, at one mean-value k-point, away from Γ, VASP relaxed 13 defect structures with PBEsol, and then, with r²SCAN, the best at each charge that the defect held. A relaxation stops, often at its first step in the second functional, once it is predicted to gain under 4 meV more in the first or 8 meV in the second, and that gain is counted. One that runs out of steps may have up to 50 meV left. The size correction (after Kumagai and Oba) uses a static permittivity of 11.2 to 18.8 by axis.", "VASP then ran HSE06 on four of the defect's structures and on the perfect cell, with the atoms held. Those are the states that were stable in r²SCAN or might become so, and the hybrid hasn't tested any other charge. The valence-band top is the perfect cell's highest level, moved by r²SCAN's step from its k-point to the true top, and the gap of 3.0 eV is HSE06's by our DFT code. These values leave out spin–orbit coupling, which hardly changes the ground state's gap.", "Only its likeliest places were calculated, so a lower one may have been missed. Only the nearest neighbours are listed, so longer bonds may be left out.", "In such a compound of Tl, HSE06's gap may be too wide as well as too narrow, and the levels' depths err with it.", "The remaining notes are on the crystal's structure and ground state.", "The gap in r²SCAN is typically 20 to 30% too narrow, by our tests."], "caution": "Some of these results are doubtful; see the notes after them.", "structure": {"cell": {"a": 7.129, "b": 7.147, "c": 10.664, "alpha": 87.61, "beta": 72.51, "gamma": 72.22}, "sites": [["Tl", "1a", 0, 0, 0], ["Tl", "1e", 0.5, 0.5, 0], ["Tl", "2i", 0.1652, 0.0381, 0.5979], ["I", "2i", 0.034, 0.5246, 0.8108], ["I", "2i", 0.4129, 0.4474, 0.3686], ["I", "2i", 0.4463, 0.9645, 0.1926], ["O", "2i", 0.0426, 0.5487, 0.3213], ["O", "2i", 0.081, 0.2112, 0.1817], ["O", "2i", 0.1577, 0.5466, 0.0491], ["O", "2i", 0.2859, 0.1461, 0.8118], ["O", "2i", 0.3219, 0.8375, 0.326], ["O", "2i", 0.3384, 0.5608, 0.61], ["O", "2i", 0.4145, 0.1987, 0.4112], ["O", "2i", 0.4335, 0.827, 0.0536], ["O", "2i", 0.4665, 0.6195, 0.8097]], "relaxed_in": "r²SCAN", "starting_structure": "a calculated one from the Materials Project"}, "values": {"host_band_gap_eV": 2.96, "stable_charges": null, "transition_levels": [{"charges": "+1/-1", "above_valence_band_eV": null, "below_conduction_band_eV": null}]}, "ground_state": {"method": "r²SCAN", "program": "our DFT code", "energy_above_hull_meV_per_atom": 0, "magnetic_order": "none"}, "notes_on_the_results": {"notes": ["As the Fermi level rises through the gap, the defect's charge seems to go from +1 to −1. (+1/−1) isn't settled: at a charge of 0, the study in r²SCAN, with self-interaction taken out, traps its electron, and the hybrid binds it less than that study does, and by under 0.6 eV if at all, on a structure from that study. Whatever that state's energy, the charges +1 and −1 cross 2.23 eV above the valence-band top and 0.73 eV below the conduction-band bottom, so the donor level is at least that deep. The charge of −1 may not be stable at all, since the state at a charge of 0 may lie lower.", "Counting from the valence-band top, the study from r²SCAN's energies, in the same gap, has (+1/0) at 1.93 eV; (0/−1) unsettled at 2.32 eV. That study's energy at a charge of 0 isn't plain r²SCAN's, whose self-interaction tends to spread a carrier. The trapped electron's energy is taken from its orbital, as calculated in the same structure without that carrier. Not all of that study's levels are settled.", "At a charge of +1, it has 1 O at 1.02 Å. At a charge of −1, it has 1 O at 1.02 Å, and 3 O atoms have moved 0.7 to 0.8 Å off their sites.", "With self-interaction taken out, the study in r²SCAN traps an electron 1.03 eV from the conduction-band bottom, at a charge of 0. Methods can differ by half an eV or more on such a carrier, even on one structure.", "These further numbers aren't settled. A state at a charge of 0 isn't counted, since a carrier is bound less than in r²SCAN with its self-interaction taken out. If it is counted, then by HSE06's own states, at +1, 0 and −1, the metastable (+1/0) lies 0.60 eV below the conduction-band bottom."], "on_the_method": {"known_error": "This sort of defect wasn't checked systematically, but donors' levels deeper than 0.1 eV were 0.3 eV from measured ones on average, and anion vacancies' 0.5 eV."}}, "run_times": {"this_property": ["Our DFT code, r²SCAN single point, 2 runs (28 atoms): 10 s (24 k-points) and 15 s (90 k-points) on 16 vCPUs.", "Our DFT code, HSE06 single point with band energies (28 atoms, 24 k-points, bands at 5 k-points): 4.7 min on 32 vCPUs (Intel Xeon).", "Our DFT code, r²SCAN single point with band energies (28 atoms, 48 k-points, bands at 4 k-points): 11 s on 16 vCPUs (AMD EPYC).", "Our DFT code, r²SCAN DFPT Γ-point phonons, permittivity and Born charges with their ground state (28 atoms, 32 k-points, further k-points of its own for the field's response): 96 s on 16 vCPUs (AMD EPYC).", "pydefect, finite-size charge corrections, 27 runs: 2 to 3 s each on 4 vCPUs, summing to 62 s.", "Its runs, timed or not, include those on the perfect crystal, and the semilocal search for the defect's structures."]}}